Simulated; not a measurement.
{"subject": "A step of wet etching: the Si–C bond of Si(CH₃)(OH)₂–CH₃, attacked in water by F⁻, with 3 further water molecules", "context": "The cluster is a free molecule that stands for one site of a low-k organosilicate, with no lattice to hold it. The etchant is met in ammonium fluoride and buffered HF. Clusters and etchants are crossed systematically, so this needn't be a workable etch, and one step's rate isn't a film's etch rate.", "cluster_smiles": "C[Si:1](O)(O)[CH3:2]", "etchant_smiles": "[F-:3]", "numbered_atoms": "1 is the centre, 2 leaves it, and 3 or an atom like it attacks. Protons on N, O, S and halogens are free to move, so the names are of the starting forms.", "total_charge": -1, "method": {"search": "A learned potential (OrbMol-v2), with a correction for the solvent that we fitted to DFT, searched at random for the complexes, intermediates and saddles, with protons passing directly or by way of the other molecules. It kept only paths on which the named etchant breaks the named bond, though a water may bind the centre too, and which leave the cluster's other bonds whole. So an attack by another of the molecules, on another bond or on a capping group may be faster. Most of that search ran on a quicker network that we taught to copy the potential, which then refined the lowest. All structures are closed shells, so no path by way of radicals, or of the solid's own electrons and holes, was searched.", "structures_and_vibrations": "B3LYP-D4 in PySCF, in a C-PCM continuum of water with SMD's radii (but at least 2 Å for metals), then converged the lowest candidates, followed each saddle downhill to both its ends by relaxations in short steps, and gave the vibrations, by differences of its forces. Its basis is def2-SVP on H to F, and def2-TZVP on heavier atoms without the main groups' f functions, with diffuse functions on N, chalcogens and halogens. Every structure, vibration and energy here is from DFT or beyond. ", "energies": "Final energies are single points by PySCF, in the def2-TZVPD basis with density fitting, in SMD's continuum of water at 25 °C, with SMD18's radii for Br and I and at least 2 Å for each metal. Elements past Kr have def2's scalar-relativistic core potentials, and there is no other relativity, no spin–orbit coupling and no counterpoise correction. The second continuum is C-PCM, with 1.2 times the van der Waals radii (1.32 Å for H, and at least 2.4 Å for metals) and no surface tensions. The values in a vacuum are on the same structures. There most ions with two or more negative charges don't bind their last electrons, which only the basis holds in. CCSD(T) is a composite estimate of its basis limit in a vacuum, with ωB97M-V's solvation energy added: Hartree–Fock in quadruple zeta, MP2's correlation extrapolated from triple and quadruple zeta (both by PySCF), and Psi4's DLPNO-CCSD(T) less its local MP2 in triple zeta, with its normal cut-offs, but for a tight one on pairs and looser ones on triples. The bases are jun-cc-pV(n+d)Z for H, B to F and Al to Cl, cc-pwCVnZ for the d block, and aug-cc-pwCVnZ less its highest diffuse shell for the heavier p block, with core potentials from Cu on. The d block's outer cores and the heavier p block's d shells are correlated, and other cores are frozen. On 14 small reactions of ours, the local approximation was 0.014 eV (0.6% of their mean size) from canonical CCSD(T) on average, and at most 0.04 eV (3%), and bound every complex a little too weakly.", "charges_and_bond_orders": "Charges, Wiberg's bond orders (both in intrinsic atomic orbitals) and frontier levels are ωB97M-V's in SMD. Atoms are numbered by their lines in that point's own structure, and angles are in degrees.", "free_energies": "A free energy adds to each method's energy the zero-point and thermal terms of a rigid rotor and harmonic oscillator, with Grimme's free-rotor entropy for soft modes, at 1 mol/L. Each state is the lowest arrangement that was found for it, with no symmetry number or entropy of conformers, so values are for one bond. Changes of conformer and of hydrogen bonds, the moves of protons away from an intermediate's centre or within the reactants' and products' complexes, and a metal's uptake of water are all taken to be fast.", "barriers_and_rates": "The barrier is the largest rise in free energy along the path, from the separate reactants, their complex, or any intermediate that is reached before that rise's top. B3LYP-D4, with estimated thermal terms, judges which minima off the path are so reached. But where such a minimum seemed deep enough to raise the barrier, and its way in lay within about 30 kJ/mol of that top, ωB97M-V at 25 °C settles it for all methods. Every method's barrier is along the path that is lowest by ωB97M-V, which needn't be its own lowest. Rates are Eyring's, with no tunnelling or recrossing. The continuum is that of pure water at 25 °C at every temperature, which is a rough stand-in for a hot or concentrated bath, and its own entropy is counted in the energy. Bringing molecules together costs a gas's entropy here, so a barrier from the separate reactants probably grows too fast with temperature, by roughly 15 kJ/mol in 100 K, and these rates give no reliable activation energy."}, "known_errors": "These calculations missed their check against measurements, in every method. On 31 measured rates of molecules in water, ωB97M-V's barriers are 13 kJ/mol (17%) off on average, which is over a hundredfold in rate. It orders 49 of 53 clearly different pairs of molecules' rates rightly, but its differences are about as far off as the measured ones are large. Against 19 etch rates of Si, Ge and their compounds, each taken as one site's barrier, it's 27 kJ/mol (30%) off, and orders only 16 of 21 clear pairs rightly, so it doesn't predict selectivities. Its 22 activation energies are 30 kJ/mol (51%) too low on average. No molecule tested an oxidation, fluoride's attack on Si, or any bond of Si or Ge but Si–O, and nothing tested HfO₂, ZrO₂, a low-k film or any III–V compound but AlN. In our own tests, three new searches in place of the one, with an earlier and less thorough way of following them up, moved 102 barriers by 4 kJ/mol (6%) on average, 13 of them by over 10, and by at most 26. Converging and vibrating the structures again in a triple-zeta basis on every atom moved 21 smaller cases' barriers by 1.2 kJ/mol (1.4%) on average, and by at most 4. The forces leave out the grid's response. Adding it, on a finer grid, moved 34 structures' free energies by 0.3 kJ/mol on average (0.4% of a typical barrier), and by at most 3.", "separate_reactants": {"about": "The zero of every level is the cluster alone at 1 mol/L, and the etchant together with its waters at 1 mol/L, each in the continuum.", "cluster": {"centre": "Si2", "centre's_charge": 1.74, "centre's_neighbours": [{"atoms": "Si2–C3", "group": "CH₃, which leaves", "length_ang": 1.857, "bond_order": 0.8, "charge": -0.94}, {"atoms": "Si2–C1", "group": "CH₃", "length_ang": 1.849, "bond_order": 0.83, "charge": -0.93, "angle_from_the_leaving_atom": 115}, {"atoms": "Si2–O4", "group": "OH", "length_ang": 1.668, "bond_order": 0.74, "charge": -0.92, "hydrogen_bonds_accepted": 0, "angle_from_the_leaving_atom": 110}, {"atoms": "Si2–O5", "group": "OH", "length_ang": 1.668, "bond_order": 0.74, "charge": -0.92, "hydrogen_bonds_accepted": 0, "angle_from_the_leaving_atom": 110}], "highest_filled_eV": -10.526, "lowest_empty_eV": 0.818}, "etchant_with_its_waters": {"molecules": "F⁻ + 3 H₂O", "highest_filled_eV": -11.043, "imaginary_modes_counted_as_real_per_cm": ["44i"]}}, "mechanism": "associative: the centre takes a new group, and the bond breaks afterwards", "lowest_path_found": [{"point": "the reactants' complex", "molecules": "SiC₂H₈O₂ + F⁻ + 3 H₂O", "free_energy_at_25_C_kJ_per_mol": {"ωB97M-V": 23.4, "PBE0-D3(BJ)": 20.2, "r²SCAN-D4": 15.1, "LC-ωPBE-D3(BJ)": 28.0, "CCSD(T)": 25.6, "ωB97M-V in C-PCM": 16.6}, "energy_without_thermal_terms_by_ωB97M-V_kJ_per_mol": -49.0, "centre": "Si2", "centre's_charge": 1.72, "centre's_neighbours": [{"atoms": "Si2–C5", "group": "CH₃, which leaves", "length_ang": 1.862, "bond_order": 0.79, "charge": -0.94}, {"atoms": "Si2–C1", "group": "CH₃", "length_ang": 1.853, "bond_order": 0.82, "charge": -0.92, "angle_from_the_leaving_atom": 113}, {"atoms": "Si2–O3", "group": "OH", "length_ang": 1.655, "bond_order": 0.77, "charge": -0.96, "hydrogen_bonds_accepted": 0, "angle_from_the_leaving_atom": 110}, {"atoms": "Si2–O4", "group": "OH", "length_ang": 1.671, "bond_order": 0.73, "charge": -0.91, "hydrogen_bonds_accepted": 1, "angle_from_the_leaving_atom": 109}]}, {"point": "saddle 1", "what": "Between the two ends of its descents, Si2–F6 forms.", "unstable_mode_per_cm": "149i", "that_mode_mostly_changes": ["Si2–F6"], "free_energy_at_25_C_kJ_per_mol": {"ωB97M-V": 77.1, "PBE0-D3(BJ)": 84.8, "r²SCAN-D4": 76.2, "LC-ωPBE-D3(BJ)": 88.0, "CCSD(T)": 82.1, "ωB97M-V in C-PCM": 75.5}, "energy_without_thermal_terms_by_ωB97M-V_kJ_per_mol": -0.2, "centre": "Si2", "centre's_charge": 1.69, "centre's_neighbours": [{"atoms": "Si2–C5", "group": "CH₃, which leaves", "length_ang": 1.867, "bond_order": 0.81, "charge": -0.91}, {"atoms": "Si2–C1", "group": "CH₃", "length_ang": 1.869, "bond_order": 0.81, "charge": -0.91, "angle_from_the_leaving_atom": 119}, {"atoms": "Si2–O3", "group": "OH", "length_ang": 1.697, "bond_order": 0.69, "charge": -0.88, "hydrogen_bonds_accepted": 1, "angle_from_the_leaving_atom": 120}, {"atoms": "Si2–O4", "group": "OH", "length_ang": 1.729, "bond_order": 0.63, "charge": -0.91, "hydrogen_bonds_accepted": 1, "angle_from_the_leaving_atom": 97}, {"atoms": "Si2–F6", "group": "F", "length_ang": 2.257, "bond_order": 0.19, "charge": -0.74, "hydrogen_bonds_accepted": 1, "angle_from_the_leaving_atom": 83}]}, {"point": "intermediate 1", "what": "an adduct", "molecules": "SiC₂H₈O₂F⁻ + 3 H₂O", "free_energy_at_25_C_kJ_per_mol": {"ωB97M-V": 62.0, "PBE0-D3(BJ)": 67.8, "r²SCAN-D4": 60.7, "LC-ωPBE-D3(BJ)": 71.0, "CCSD(T)": 63.1, "ωB97M-V in C-PCM": 56.2}, "energy_without_thermal_terms_by_ωB97M-V_kJ_per_mol": -8.9, "centre": "Si2", "centre's_charge": 1.71, "centre's_neighbours": [{"atoms": "Si2–C5", "group": "CH₃, which leaves", "length_ang": 1.885, "bond_order": 0.78, "charge": -0.91}, {"atoms": "Si2–C1", "group": "CH₃", "length_ang": 1.884, "bond_order": 0.78, "charge": -0.91, "angle_from_the_leaving_atom": 121}, {"atoms": "Si2–O3", "group": "OH", "length_ang": 1.72, "bond_order": 0.67, "charge": -0.88, "hydrogen_bonds_accepted": 1, "angle_from_the_leaving_atom": 118}, {"atoms": "Si2–O4", "group": "OH", "length_ang": 1.836, "bond_order": 0.48, "charge": -0.86, "hydrogen_bonds_accepted": 2, "angle_from_the_leaving_atom": 93}, {"atoms": "Si2–F6", "group": "F", "length_ang": 1.807, "bond_order": 0.42, "charge": -0.69, "hydrogen_bonds_accepted": 0, "angle_from_the_leaving_atom": 93}]}, {"point": "saddle 2", "what": "Between the two ends of its descents, Si2–C5 breaks and H14 moves from O4 to C5.", "unstable_mode_per_cm": "1003i", "that_mode_mostly_changes": ["C5–H14", "O4–H14"], "free_energy_at_25_C_kJ_per_mol": {"ωB97M-V": 166.8, "PBE0-D3(BJ)": 165.9, "r²SCAN-D4": 154.6, "LC-ωPBE-D3(BJ)": 183.6, "CCSD(T)": 168.5, "ωB97M-V in C-PCM": 160.0}, "energy_without_thermal_terms_by_ωB97M-V_kJ_per_mol": 106.8, "centre": "Si2", "centre's_charge": 1.82, "centre's_neighbours": [{"atoms": "Si2–C5", "group": "CH₃, which leaves", "length_ang": 2.557, "bond_order": 0.21, "charge": -1.0}, {"atoms": "Si2–C1", "group": "CH₃", "length_ang": 1.857, "bond_order": 0.8, "charge": -0.93, "angle_from_the_leaving_atom": 87}, {"atoms": "Si2–O3", "group": "OH", "length_ang": 1.673, "bond_order": 0.7, "charge": -0.88, "hydrogen_bonds_accepted": 1, "angle_from_the_leaving_atom": 87}, {"atoms": "Si2–O4", "group": "OH", "length_ang": 1.656, "bond_order": 0.74, "charge": -0.97, "hydrogen_bonds_accepted": 1, "angle_from_the_leaving_atom": 74}, {"atoms": "Si2–F6", "group": "F", "length_ang": 1.683, "bond_order": 0.53, "charge": -0.61, "hydrogen_bonds_accepted": 1, "angle_from_the_leaving_atom": 172}], "other_changing_bonds": [{"atoms": "O4–H14", "length_ang": 1.099, "bond_order": 0.54}, {"atoms": "C5–H14", "length_ang": 1.609, "bond_order": 0.26}]}, {"point": "the products' complex", "molecules": "SiCH₄O₂F⁻ + CH₄ + 3 H₂O", "free_energy_at_25_C_kJ_per_mol": {"ωB97M-V": -60.7, "PBE0-D3(BJ)": -56.4, "r²SCAN-D4": -70.9, "LC-ωPBE-D3(BJ)": -50.3, "CCSD(T)": -63.1, "ωB97M-V in C-PCM": -65.0}, "energy_without_thermal_terms_by_ωB97M-V_kJ_per_mol": -120.0, "centre": "Si2", "centre's_charge": 1.83, "centre's_neighbours": [{"atoms": "Si2–C5", "group": "CH₄, which leaves", "length_ang": 3.966, "bond_order": 0, "charge": -0.67}, {"atoms": "Si2–C1", "group": "CH₃", "length_ang": 1.854, "bond_order": 0.77, "charge": -0.95}, {"atoms": "Si2–O3", "group": "OH", "length_ang": 1.653, "bond_order": 0.74, "charge": -0.95, "hydrogen_bonds_accepted": 0}, {"atoms": "Si2–O4", "group": "O", "length_ang": 1.587, "bond_order": 0.98, "charge": -1.08, "hydrogen_bonds_accepted": 2}, {"atoms": "Si2–F6", "group": "F", "length_ang": 1.656, "bond_order": 0.56, "charge": -0.62, "hydrogen_bonds_accepted": 0}]}], "barrier": {"at_25_C_kJ_per_mol": {"ωB97M-V": 166.8, "PBE0-D3(BJ)": 165.9, "r²SCAN-D4": 154.6, "LC-ωPBE-D3(BJ)": 183.6, "CCSD(T)": 168.5, "ωB97M-V in C-PCM": 160.0}, "range_over_the_methods_kJ_per_mol": 29.0, "that_range_as_percent_of_ωB97M-V's_barrier": 17, "by_ωB97M-V_it_runs": "from the separate reactants to saddle 2", "its_parts_by_ωB97M-V_kJ_per_mol": {"energy_in_a_vacuum": 11.1, "the_continuum": 95.7, "zero_point_energy": 2.2, "thermal_enthalpy": -3.4, "minus_T_times_entropy": 61.1}, "the_same_rise_by_the_structures'_B3LYP-D4_kJ_per_mol": 191.4}, "rates": [{"celsius": 25, "barrier_by_ωB97M-V_kJ_per_mol": 166.8, "log10_of_the_rate_per_second_with_1_mol_per_L_of_etchant": {"ωB97M-V": -16.4, "PBE0-D3(BJ)": -16.3, "r²SCAN-D4": -14.3, "LC-ωPBE-D3(BJ)": -19.4, "CCSD(T)": -16.7, "ωB97M-V in C-PCM": -15.2}, "log10_of_the_dilute_rate_constant_from_the_separate_reactants_by_ωB97M-V_L_per_mol_s": -16.4}, {"celsius": 80, "barrier_by_ωB97M-V_kJ_per_mol": 177.9, "log10_of_the_rate_per_second_with_1_mol_per_L_of_etchant": {"ωB97M-V": -13.4, "PBE0-D3(BJ)": -13.3, "r²SCAN-D4": -11.6, "LC-ωPBE-D3(BJ)": -15.9, "CCSD(T)": -13.7, "ωB97M-V in C-PCM": -12.4}}], "another_path": {"mechanism": "dissociative: the bond breaks before the new group binds", "points": ["the reactants' complex", {"point": "saddle 3", "what": "Between the two ends of its descents, Si2–C5 breaks and H14 moves from F6 to C5.", "unstable_mode_per_cm": "774i", "that_mode_mostly_changes": ["F6–H14", "C5–H14"], "free_energy_at_25_C_kJ_per_mol": {"ωB97M-V": 204.0, "PBE0-D3(BJ)": 195.2, "r²SCAN-D4": 180.4, "LC-ωPBE-D3(BJ)": 209.1, "CCSD(T)": 213.8, "ωB97M-V in C-PCM": 201.7}, "energy_without_thermal_terms_by_ωB97M-V_kJ_per_mol": 144.2, "centre": "Si2", "centre's_charge": 1.74, "centre's_neighbours": [{"atoms": "Si2–C5", "group": "CH₄, which leaves", "length_ang": 2.11, "bond_order": 0.36, "charge": -0.89}, {"atoms": "Si2–C1", "group": "CH₃", "length_ang": 1.851, "bond_order": 0.81, "charge": -0.92, "angle_from_the_leaving_atom": 98}, {"atoms": "Si2–O3", "group": "OH", "length_ang": 1.643, "bond_order": 0.78, "charge": -0.93, "hydrogen_bonds_accepted": 0, "angle_from_the_leaving_atom": 107}, {"atoms": "Si2–O4", "group": "O", "length_ang": 1.576, "bond_order": 1.04, "charge": -1.06, "hydrogen_bonds_accepted": 2, "angle_from_the_leaving_atom": 109}], "other_changing_bonds": [{"atoms": "C5–H14", "length_ang": 1.27, "bond_order": 0.54}, {"atoms": "F6–H14", "length_ang": 1.344, "bond_order": 0.24}], "other_imaginary_modes_counted_as_real_per_cm": ["71i"]}, {"point": "intermediate 2", "what": "an intermediate with the bond broken and nothing in its place", "molecules": "SiCH₄O₂ + CH₄ + F⁻ + 3 H₂O", "free_energy_at_25_C_kJ_per_mol": {"ωB97M-V": 116.7, "PBE0-D3(BJ)": 117.0, "r²SCAN-D4": 103.8, "LC-ωPBE-D3(BJ)": 130.3, "CCSD(T)": 121.1, "ωB97M-V in C-PCM": 112.3}, "energy_without_thermal_terms_by_ωB97M-V_kJ_per_mol": 62.5, "centre": "Si2", "centre's_charge": 1.76, "centre's_neighbours": [{"atoms": "Si2–C5", "group": "CH₄, which leaves", "length_ang": 3.257, "bond_order": 0, "charge": -0.68}, {"atoms": "Si2–C1", "group": "CH₃", "length_ang": 1.835, "bond_order": 0.87, "charge": -0.93, "angle_from_the_leaving_atom": 90}, {"atoms": "Si2–O3", "group": "OH", "length_ang": 1.586, "bond_order": 0.95, "charge": -0.93, "hydrogen_bonds_accepted": 0, "angle_from_the_leaving_atom": 88}, {"atoms": "Si2–O4", "group": "O", "length_ang": 1.544, "bond_order": 1.26, "charge": -1.04, "hydrogen_bonds_accepted": 1, "angle_from_the_leaving_atom": 94}]}, {"point": "held point 1", "what": "No lower saddle was found for this part, in which Si2–F6 forms. In its place this is the structure relaxed with Si2–F6 held apart, from which DFT falls to the bonded side when it's let go.", "force_left_on_that_bond_eV_per_ang": 0.15, "free_energy_at_25_C_kJ_per_mol": {"ωB97M-V": 142.8, "PBE0-D3(BJ)": 143.6, "r²SCAN-D4": 130.9, "LC-ωPBE-D3(BJ)": 154.7, "CCSD(T)": 148.6, "ωB97M-V in C-PCM": 139.4}, "energy_without_thermal_terms_by_ωB97M-V_kJ_per_mol": 89.9, "centre": "Si2", "centre's_charge": 1.78, "centre's_neighbours": [{"atoms": "Si2–C5", "group": "CH₄, which leaves", "length_ang": 3.336, "bond_order": 0, "charge": -0.68}, {"atoms": "Si2–C1", "group": "CH₃", "length_ang": 1.833, "bond_order": 0.85, "charge": -0.94, "angle_from_the_leaving_atom": 90}, {"atoms": "Si2–O3", "group": "OH", "length_ang": 1.603, "bond_order": 0.88, "charge": -0.91, "hydrogen_bonds_accepted": 0, "angle_from_the_leaving_atom": 86}, {"atoms": "Si2–O4", "group": "O", "length_ang": 1.541, "bond_order": 1.28, "charge": -1.05, "hydrogen_bonds_accepted": 1, "angle_from_the_leaving_atom": 92}, {"atoms": "Si2–F6", "group": "F", "length_ang": 3.275, "bond_order": 0.03, "charge": -0.76, "hydrogen_bonds_accepted": 2, "angle_from_the_leaving_atom": 153}]}, "the products' complex"], "barrier_at_25_C_kJ_per_mol": {"ωB97M-V": 204.0, "PBE0-D3(BJ)": 195.2, "r²SCAN-D4": 180.4, "LC-ωPBE-D3(BJ)": 209.1, "CCSD(T)": 213.8, "ωB97M-V in C-PCM": 201.7}}, "net_reaction": {"about": "That bond's reaction with the neutral reagent, between separate molecules in the continuum with no explicit water, each at 1 mol/L but for water, which is pure. Against eight measured equilibria, ωB97M-V's net reactions are 28 kJ/mol (109%) too favourable for the four in which HF replaces a borate's OH, and 6 (47%) off on average for the rest. Against the NBS tables (Wagman et al., J. Phys. Chem. Ref. Data 11, Suppl. 2, 1982), ωB97M-V in SMD hydrates a lone HF 14 kJ/mol (43%) too weakly, and a water 4 kJ/mol (16%) too strongly, which by itself makes the side with HF too high.", "smiles": "C[Si](C)(O)O + F >> C + C[Si](O)(O)F", "free_energy_at_25_C_kJ_per_mol": {"ωB97M-V": -144.6, "PBE0-D3(BJ)": -137.0, "r²SCAN-D4": -150.4, "LC-ωPBE-D3(BJ)": -138.5, "CCSD(T)": -144.4, "ωB97M-V in C-PCM": -150.0}, "energy_without_thermal_terms_by_ωB97M-V_kJ_per_mol": -142.4}, "other_saddles_or_held_points": {"about": "These are the structures' own B3LYP-D4 energies, with no thermal terms, above the reactants' complex. None is on the paths above.", "list": [{"between": ["the reactants' complex", "an adduct"], "is_a_saddle": true, "energy_kJ_per_mol": 121.1, "changing_bonds_ang": ["Si–O 1.97", "F–H 1.16", "O–H 1.32", "O–H 1.12", "O–H 1.19"]}, {"between": ["the products' complex", "an intermediate with the bond broken and nothing in its place"], "is_a_saddle": false, "energy_kJ_per_mol": 127.9, "changing_bonds_ang": ["Si–F 3.28"]}, {"between": ["the reactants' complex", "the products' complex"], "is_a_saddle": true, "energy_kJ_per_mol": 200.6, "changing_bonds_ang": ["Si–C 2.47", "O–H 1.13", "C–H 1.55"]}]}, "starts_in_the_search": 8070, "series": ["Si–CH₃, with OH or CH₃ on the centre, in which what changes is the number of CH₃ groups on the centre", "Si(CH₃)(OH)₂–CH₃ with each etchant"], "structures_ang": {"the separate cluster": ["C 1.542 0.029 0.908", "Si 0.007 0.351 -0.070", "C -1.054 -1.139 -0.388", "O 0.514 1.004 -1.518", "O -0.861 1.484 0.795", "H 1.293 -0.378 1.901", "H 2.119 0.958 1.053", "H 2.187 -0.698 0.390", "H -1.390 -1.589 0.561", "H -0.496 -1.903 -0.954", "H -1.950 -0.868 -0.972", "H -0.137 1.092 -2.231", "H -1.775 1.659 0.525"], "the reactants' complex": ["C 0.351 0.268 -2.860", "Si 0.528 0.622 -1.050", "O -0.958 1.060 -0.468", "O 1.013 -0.800 -0.318", "C 1.781 1.948 -0.678", "F -1.168 0.809 2.091", "O 1.118 -0.357 2.369", "O -1.076 -2.690 -0.059", "O -2.540 -1.384 1.948", "H 1.321 -0.018 -3.298", "H -0.362 -0.553 -3.035", "H -0.014 1.160 -3.396", "H -1.070 1.020 0.527", "H 0.223 0.092 2.357", "H 1.863 2.116 0.408", "H 1.492 2.902 -1.149", "H 2.778 1.668 -1.056", "H 0.997 -1.158 2.901", "H 1.164 -0.729 0.661", "H -1.620 -2.248 0.632", "H -0.333 -2.067 -0.209", "H -2.055 -0.512 2.024", "H -3.434 -1.151 1.656"], "saddle 1": ["C 0.653 -0.334 -2.741", "Si 0.020 -0.217 -0.986", "O 1.033 -0.916 0.182", "O -1.191 -1.448 -0.903", "C -1.084 1.212 -0.511", "F 1.665 1.310 -0.749", "O 1.549 2.145 1.732", "O -2.325 -1.459 1.653", "O 0.117 -0.302 2.689", "H 0.108 -1.097 -3.319", "H 1.724 -0.590 -2.755", "H 0.540 0.633 -3.255", "H 1.850 -0.389 0.207", "H -0.877 -2.344 -1.095", "H -2.126 1.005 -0.803", "H -1.068 1.366 0.579", "H -0.762 2.149 -0.986", "H 1.594 1.853 0.780", "H 1.072 1.422 2.179", "H -1.584 -1.068 2.158", "H -1.976 -1.494 0.732", "H 0.493 -0.630 1.834", "H 0.576 -0.805 3.379"], "intermediate 1": ["C -0.239 -1.667 0.500", "Si 0.872 -0.535 -0.517", "O 0.389 0.033 -2.067", "O 0.044 0.943 0.192", "C 2.564 -0.008 0.122", "F 1.555 -1.972 -1.374", "O -2.623 0.980 0.362", "O 0.326 1.338 2.845", "O -2.348 0.388 -2.395", "H 0.286 -2.591 0.788", "H -0.624 -1.184 1.410", "H -1.109 -1.966 -0.110", "H 0.706 -0.560 -2.764", "H 0.302 1.765 -0.248", "H 2.536 0.077 1.222", "H 2.820 0.994 -0.262", "H 3.377 -0.699 -0.149", "H -1.623 0.953 0.337", "H -2.878 0.199 0.876", "H 0.226 1.185 1.866", "H -0.579 1.478 3.161", "H -2.609 0.583 -1.470", "H -1.372 0.264 -2.325"], "saddle 2": ["C -1.897 -0.847 -1.790", "Si -0.627 -0.323 -0.539", "O 0.945 -0.811 -0.841", "O -0.849 1.011 0.417", "C -0.155 1.694 -2.038", "F -0.903 -1.496 0.635", "O 0.486 -1.339 3.098", "O 0.431 1.413 2.750", "O 2.632 -1.653 1.254", "H -2.097 -1.927 -1.707", "H -1.576 -0.626 -2.817", "H -2.843 -0.311 -1.608", "H 1.411 -0.247 -1.475", "H -0.568 1.566 -0.489", "H -1.064 2.062 -2.551", "H 0.385 1.073 -2.778", "H 0.493 2.575 -1.853", "H 0.507 -0.353 3.096", "H -0.103 -1.543 2.348", "H -0.016 1.308 1.865", "H 1.320 1.740 2.544", "H 1.995 -1.592 1.998", "H 2.093 -1.373 0.483"], "the products' complex": ["C 1.389 -2.167 -1.067", "Si 1.559 -0.785 0.158", "O 0.638 -1.166 1.477", "O 1.338 0.680 -0.411", "C -2.338 -0.259 -0.357", "F 3.113 -0.916 0.712", "O 0.211 1.008 -2.776", "O -0.569 0.883 2.842", "O 0.172 2.590 0.884", "H 1.587 -3.144 -0.596", "H 0.369 -2.189 -1.482", "H 2.095 -2.040 -1.903", "H 0.205 -0.434 1.982", "H 0.634 0.865 -1.875", "H -3.292 -0.117 -0.885", "H -2.506 -0.849 0.556", "H -1.632 -0.793 -1.009", "H -0.686 0.659 -2.678", "H 0.665 1.861 0.372", "H -1.915 0.718 -0.088", "H -1.532 0.782 2.807", "H 0.854 3.219 1.161", "H -0.360 1.595 2.179"], "saddle 3": ["C 1.182 0.382 -2.144", "Si 0.313 0.362 -0.509", "O 1.134 1.392 0.473", "O -0.081 -1.043 0.085", "C -1.438 1.371 -1.114", "F -1.788 1.337 1.453", "O 0.246 1.092 3.045", "O 0.425 -1.661 2.595", "O 0.375 -3.300 -1.229", "H 0.617 -0.183 -2.901", "H 1.339 1.408 -2.511", "H 2.169 -0.097 -2.023", "H 0.925 1.351 1.442", "H -1.462 1.257 0.151", "H -2.476 1.699 -0.915", "H -1.582 0.561 -1.846", "H -0.934 2.236 -1.564", "H -0.617 1.207 2.564", "H 0.369 0.115 3.062", "H 0.252 -1.455 1.624", "H 1.321 -2.027 2.620", "H -0.476 -3.566 -1.606", "H 0.186 -2.439 -0.753"], "intermediate 2": ["C -0.229 1.491 -2.849", "Si -0.356 0.353 -1.415", "O 0.825 -0.705 -1.381", "O -1.540 0.406 -0.425", "C 1.511 2.353 0.353", "F 1.232 -2.413 0.253", "O 0.815 -1.052 2.537", "O -1.918 -0.916 1.830", "O -1.223 -3.414 0.699", "H -0.873 2.371 -2.710", "H -0.553 0.955 -3.757", "H 0.815 1.806 -2.995", "H 0.989 -1.464 -0.647", "H -1.616 -2.631 1.139", "H 2.043 3.090 0.972", "H 2.164 2.037 -0.474", "H 0.599 2.822 -0.047", "H -0.153 -0.932 2.450", "H 1.048 -1.559 1.725", "H 1.248 1.485 0.974", "H -1.818 -0.386 0.987", "H -2.710 -0.578 2.272", "H -0.301 -3.119 0.508"], "held point 1": ["C 1.009 -0.686 -0.723", "Si -0.343 0.405 -0.135", "O 0.091 1.711 0.687", "O -1.827 0.139 -0.452", "C -0.001 2.302 -2.858", "F 0.718 -0.884 2.683", "O 2.010 1.218 2.327", "O -0.541 -3.030 1.898", "O -2.811 -2.255 0.350", "H 1.964 -0.426 -0.247", "H 1.105 -0.572 -1.815", "H 0.755 -1.734 -0.507", "H 0.932 1.639 1.263", "H -0.312 1.289 -3.152", "H 0.146 2.909 -3.763", "H 0.946 2.256 -2.300", "H -0.779 2.765 -2.233", "H 1.557 0.322 2.522", "H 2.864 1.006 1.921", "H -1.326 -2.744 1.387", "H -0.082 -2.193 2.181", "H -3.563 -2.072 0.932", "H -2.512 -1.365 0.031"]}, "run_times": ["search by a learned potential (OrbMol-v2) plus a model of solvation, 3 runs (10 to 23 atoms): 90 to 1,477 s each on 16 vCPUs (AMD EPYC, Intel Xeon).", "convergence of saddles, with the descents to their ends, by B3LYP-D4 in C-PCM water, in PySCF, 12 runs (23 atoms): 90 to 740 s each on 8 vCPUs (AMD EPYC, Intel Xeon).", "relaxation of the lowest candidates by B3LYP-D4 in C-PCM water, in PySCF, 4 runs (23 atoms): 221 to 409 s each on 8 vCPUs (AMD EPYC, Intel Xeon).", "vibrations by B3LYP-D4 in C-PCM water, in PySCF, 8 runs (23 atoms): 334 to 524 s each on 16 vCPUs (AMD EPYC, Intel Xeon).", "def2-TZVPD single points in PySCF, in four functionals in SMD water, and in ωB97M-V also in C-PCM and a vacuum, 16 runs (2 to 23 atoms): 11 to 811 s each on 4 vCPUs (AMD EPYC, Intel Xeon).", "relaxation of the lowest candidates by B3LYP-D4 in C-PCM water, in PySCF, 5 runs (2 to 13 atoms): 12 to 149 s each on 4 vCPUs (AMD EPYC, Intel Xeon).", "vibrations by B3LYP-D4 in C-PCM water, in PySCF, 5 runs (2 to 13 atoms): 7 to 189 s each on 4 vCPUs (AMD EPYC, Intel Xeon).", "search by a learned potential (OrbMol-v2) plus a model of solvation, 3 runs (2 to 10 atoms): 11 to 195 s each on 4 vCPUs (AMD EPYC)."]}